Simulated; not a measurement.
{"formula": "CuSO4", "space_group": "Pnma", "property": "relaxed structure and ground state", "method": {"name": "revPBE+D3", "program": "dft", "in_general": "The crystal is relaxed with density functional theory in a plane-wave PAW code, using revPBE+D3, with spin. That is revPBE, a GGA functional, with the D3(BJ) correction for dispersion forces. DFT starts from a learned potential's guess (PET-MAD or PET-OMat) where that lies near the starting structure, and from the starting structure too where the guess goes far. A few collinear magnetic orders are tried wherever a moment survives, and the relaxation keeps the starting symmetry unless such an order lowers it. All this is at 0 K, for perfectly ordered crystals, without zero-point energy, spin–orbit coupling or a Hubbard U."}, "structure": {"cell": {"a": 8.469, "b": 6.715, "c": 4.919}, "sites": [["Cu", "4a", 0, 0, 0], ["S", "4c", 0.1849, 0.25, 0.4477], ["O", "4c", 0.1382, 0.25, 0.7344], ["O", "4c", 0.368, 0.25, 0.4234], ["O", "8d", 0.1329, 0.0635, 0.311]], "relaxed_in": "revPBE+D3", "starting_structure": "a measured one from the Crystallography Open Database", "before_relaxation": {"space_group": "Pnma", "cell": {"a": 8.409, "b": 6.709, "c": 4.833}, "sites": [["Cu", "4a", 0, 0, 0], ["S", "4c", 0.1836, 0.25, 0.4498], ["O", "4c", 0.1293, 0.25, 0.7353], ["O", "4c", 0.3646, 0.25, 0.4385], ["O", "8d", 0.1328, 0.0674, 0.3083]]}}, "values": {"volume_Å3_per_atom": 11.66, "density_g_per_cm3": 3.79, "formation_energy_eV_per_atom": -0.93, "band_gap_eV": 0.47, "least_direct_gap_eV": 0.6, "magnetic_order": "antiferromagnetic", "net_spin_moment_μB_per_formula_unit": 0.0, "largest_atomic_spin_moment_μB": 0.59}, "measured": ["Measured at an unlisted temperature: a = 8.409 Å, b = 6.709 Å and c = 4.833 Å (Wildner and Giester, Mineralogy and Petrology, 1988; COD 9009830). The relaxed volume is 2.6% larger. In the measured cell, the relaxed fractional coordinates put every atom within 0.08 Å of its measured place."], "notes_on_the_results": {"notes": ["Relaxed CuSO₄: space group Pnma, 24 atoms in the primitive cell, 11.66 Å³ per atom, 3.79 g/cm³", "Neighbours: Cu has 6 O (2 at 1.95, 2 at 2.05 and 2 at 2.43 Å) [CuO₆ octahedron, uneven bonds, angles 78 to 102°]. S has 4 O (1 at 1.46, 2 at 1.49 and 1 at 1.56 Å). O1 has 1 S at 1.46 Å and 2 Cu at 2.43 Å. O2 has 1 S at 1.56 Å and 2 Cu at 2.05 Å. O3 has 1 S at 1.49 Å and 1 Cu at 1.95 Å (S–O–Cu 135°). The shortest Cu–Cu distance is 3.36 Å.", "Formation energy: −0.930 eV per atom, from fcc Cu (space group Fm-3m), orthorhombic S₈ (space group Fddd) and O₂ molecules.", "Magnetism: antiferromagnetic, with no net moment. Spins are opposed in all of the Cu–Cu pairs at 3.36 Å. The spins form alternating (010) layers, 3.4 Å apart. The moments within atomic spheres, whose radii are about 0.4 of each atom's shortest bond and so grow with it, are Cu ±0.59 μB.", "No state is clearly lower than this one, of those found from 16 collinear starts. On the structure relaxed from parallel spins, rougher runs with fewer k-points give the states these energies in meV per Cu, by the share of Cu–Cu pairs that are opposed: all at 3.34 Å and 2/3 at 4.90 Å, −25; this order (all at 3.34 Å and none at 4.90 Å), −24; all at 3.34 Å and 1/3 at 4.90 Å, −22; half at 3.34 Å and 2/3 at 4.90 Å, −16.5; parallel, 0. With each relaxed and with the full k-points, this state lies 27 meV per Cu below parallel spins. The list leaves out further states, from −18.8 up.", "Band gap (revPBE+D3): 0.47 eV, indirect, from a point near k = (0.01, 0, 0.44) to the zone-boundary point k = (0, 0.5, 0). The least direct gap is 0.60 eV, at a point near k = (0.25, 0.25, 0). Here k is in the reciprocal axes of the conventional cell."]}, "run_times": {"this_calculation": ["revPBE+D3 single point, 14 runs: from 10 s (24 atoms, 54 k-points, light settings) to 56 s (48 atoms, 24 k-points, spin-polarised, light settings) on 4 vCPUs (AMD EPYC), summing to 6.5 min.", "revPBE+D3 single point, 11 runs (spin-polarised): from 12 s (24 atoms, 54 k-points, light settings) to 32 s (48 atoms, 30 k-points, light settings) on 16 vCPUs, summing to 3.7 min.", "revPBE+D3 relaxation, 3 runs (spin-polarised): from 77 s (24 atoms, 72 k-points, 8 steps) to 2.7 min (24 atoms, 144 k-points, 9 steps) on 16 vCPUs, summing to 6.0 min.", "revPBE+D3 single point with band energies, 2 runs (24 atoms, 144 k-points, spin-polarised): 25 s (bands at 42 k-points) and 40 s (bands at 122 k-points) on 16 vCPUs (AMD EPYC).", "s-dftd3, D3 dispersion energies at several volumes (24 atoms): 1 s on 4 vCPUs (AMD EPYC).", "Together these used 3.3 vCPU-hours."]}}